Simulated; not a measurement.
{"formula": "BaAsSe3", "space_group": "P2_1/c", "property": "point defect", "of": {"defect": "Br on Se's site", "site": ["Se", "4e", 0.1269, 0.1938, 0.9536]}, "method": {"name": "DD-RSH-CAM supercell at one k-point, with the atoms held where r²SCAN+rVV10 left them after a search in PBEsol, and corrected for its size", "program": "VASP 6.6.1, with our DFT code for the band gap and the permittivities, and pydefect 0.10.1 for the correction", "known_error": "Seventeen donors' levels were 0.19 eV from measured ones on average, but the six deeper than 0.1 eV were 0.4 off and the worst 1.7."}, "notes": ["Charges from +1 to −1 were calculated, in a supercell of 60 atoms whose images lie 10.9 Å apart. There, at one mean-value k-point, away from Γ, VASP relaxed 13 defect structures with PBEsol, and then, with r²SCAN+rVV10, the best at each charge that the defect held. A relaxation stops, often at its first step in the second functional, once it is predicted to gain under 4 meV more in the first or 8 meV in the second, and that gain is counted. One that runs out of steps may have up to 50 meV left. The size correction (after Kumagai and Oba) uses a static permittivity of 9.6 to 11.0 by axis. Of three sites it is on the one that is lowest at a charge of +1, by 0.00 and 0.09 eV in PBEsol. Its other charges were started only there, and on another site its levels may differ.", "Only the nearest neighbours are listed, so longer bonds may be left out.", "The remaining notes are on the crystal's structure and ground state.", "The gap in r²SCAN+rVV10 is typically 20 to 30% too narrow, by our tests."], "values": {"host_band_gap_eV": 2.86, "stable_charges": [1, -1], "further_charges_may_be_stable": true, "transition_levels": [{"charges": "+1/-1", "above_valence_band_eV": 1.51, "below_conduction_band_eV": 1.35}]}, "structure": {"cell": {"a": 7.187, "b": 8.158, "c": 12.392, "beta": 124.15}, "sites": [["Ba", "4e", 0.207, 0.1025, 0.2495], ["As", "4e", 0.1257, 0.614, 0.067], ["Se", "4e", 0.1269, 0.1938, 0.9536], ["Se", "4e", 0.2936, 0.7083, 0.965], ["Se", "4e", 0.3602, 0.5047, 0.2722]], "relaxed_in": "r²SCAN+rVV10", "starting_structure": "a calculated one from the Alexandria database"}, "ground_state": {"method": "r²SCAN+rVV10", "program": "our DFT code", "energy_above_hull_meV_per_atom": 11, "magnetic_order": "none"}, "notes_on_the_results": {"notes": ["VASP then ran DD-RSH-CAM on three of the defect's structures and on the perfect cell, with the atoms held. Those are the states that were stable in r²SCAN or might become so, and the hybrid hasn't tested any other charge. The valence-band top is the perfect cell's highest level, moved by r²SCAN's step from its k-point to the true top, and the gap of 2.9 eV is DD-RSH-CAM's by our DFT code. DD-RSH-CAM's share of exact exchange falls from 100% at short range to 16% at long range, which is the inverse of the crystal's electronic permittivity, and is half way between at 0.4 Å.", "As the Fermi level rises through the gap, the defect's charge goes from +1 to −1. (+1/−1) lies 1.51 eV above the valence-band top and 1.35 eV below the conduction-band bottom. It takes more than one electron at once, but there the charge 0 lies 0.01 eV higher, so near that a negative U isn't shown.", "Counting from the valence-band top, the study from r²SCAN+rVV10's energies, in HSE06's gap of 2.4 eV, has (+1/−1) at 1.18 eV. That puts (+1/−1) 1.23 eV below HSE06's conduction-band bottom.", "At a charge of +1, it has 1 As at 2.54 Å, where Se had 1 As at 2.30 Å. At a charge of −1, it has 1 As at 3.11 Å, 3 Ba at 3.26 to 3.34 Å and 3 Se at 3.30 to 3.53 Å, where Se had 1 As at 2.30 Å and 3 Ba at 3.34 to 3.46 Å, and lies 0.6 Å off the site, and one Se atom has moved 0.9 Å away from the defect's site."]}, "run_times": {"this_property": ["Our DFT code, r²SCAN DFPT permittivity and Born charges with their ground state (20 atoms, 24 k-points, further k-points of its own for the field's response): 40 s on 16 vCPUs (AMD EPYC).", "Our DFT code, RPA@r²SCAN dielectric matrix at one q-point with its ground state (20 atoms, 2 k-points, 2,508 empty bands, 100 eV screening cutoff): 4.3 min on 16 vCPUs (Intel Xeon).", "Our DFT code, DD-RSH-CAM single point (20 atoms, 24 k-points): 4.5 min on 32 vCPUs (Intel Xeon).", "Our DFT code, DD-RSH-CAM's screened stand-in single point with band energies (20 atoms, 24 k-points, bands at 5 k-points): 4.1 min on 32 vCPUs (AMD EPYC).", "Our DFT code, r²SCAN single point (20 atoms, 24 k-points): 21 s on 4 vCPUs (AMD EPYC).", "Our DFT code, r²SCAN single point (20 atoms, 72 k-points): 15 s on 16 vCPUs (AMD EPYC).", "Our DFT code, r²SCAN single point with band energies, 4 runs (20 atoms): from 12 s (36 k-points, bands at 4 k-points) to 21 s (24 k-points, bands at 36 k-points) on 16 vCPUs (AMD EPYC), summing to 71 s.", "Our DFT code, HSE06 single point with band energies (20 atoms, 24 k-points, bands at 5 k-points): 5.6 min on 32 vCPUs (AMD EPYC).", "Our DFT code, r²SCAN DFPT Γ-point phonons, permittivity and Born charges with their ground state (20 atoms, 24 k-points, further k-points of its own for the field's response): 2.4 min on 16 vCPUs (AMD EPYC).", "pydefect, finite-size charge corrections, 14 runs: 2 to 4 s each on 4 vCPUs (AMD EPYC), summing to 32 s.", "Its runs, timed or not, include those on the perfect crystal, and the semilocal search for the defect's structures."]}}